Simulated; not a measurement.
{"formula": "Rb2LiBO3", "space_group": "C2", "property": "orbital make-up of the electronic states", "method": {"name": "r²SCAN, with Löwdin's projections of the states", "program": "our DFT code", "known_error": "In our tests on 61 crystals, our DFT code and VASP agreed within 0.05 eV on a centre and 1 point on a share nine times in ten, but another choice of orbitals often changes a share by 10 to 60% of itself, and typically moves a centre by 0.1 eV, or by 0.3 for an early metal's d and 0.7 for a metal's p."}, "notes": ["Our DFT code projects the states on free atoms' orbitals, made orthogonal by Löwdin's method, and our own script averages over energy, so counts and shares are approximate.", "A shell's centre is the mean energy of the middle 80% of its filled states, over all its element's atoms, and its marks are the means around their 10% and 90% points. Its count includes its share of the bonds, so a formally empty shell has one too.", "What a shell has below the lowest energy that is counted, as in the 2s bands of N, O and F, is left out, so its count can be short.", "Energies are from the valence-band top, and states are counted down to −12 eV, or −17 for Rb 4p. A shell may have gaps between its marks, so its centre is a mean and needn't be a level. Weight in a distant band can pull a mark far out, and the centre too.", "The shares of the highest filled and the lowest empty state are means over any states that are degenerate with them. Those within 0.3 eV can differ, since a flatter band nearby can outweigh that state.", "These states are calculated without spin–orbit coupling, which would split Rb 4p.", "The remaining notes are on the crystal's structure and ground state.", "The gap in r²SCAN is typically 20 to 30% too narrow, by our tests."], "caution": "Some of these results are doubtful; see the notes after them.", "structure": {"cell": {"a": 9.03, "b": 6.162, "c": 7.759, "beta": 102.47}, "sites": [["Rb", "2a", 0, 0, 0], ["Rb", "2b", 0, 0.1717, 0.5], ["Rb", "4c", 0.1742, 0.6702, 0.6815], ["Li", "4c", 0.1343, 0.4153, 0.9705], ["B", "4c", 0.1511, 0.6391, 0.2132], ["O", "4c", 0.0662, 0.4462, 0.1962], ["O", "4c", 0.1401, 0.7938, 0.3369], ["O", "4c", 0.2421, 0.6722, 0.0903]], "relaxed_in": "r²SCAN", "starting_structure": "a calculated one from the Open Quantum Materials Database"}, "values": {"filled_shells": {"Rb 4p": {"electrons_per_atom": 5.9, "centre_eV": -10.12, "lower_mark_eV": -10.9, "upper_mark_eV": -9.6}, "B 2p": {"electrons_per_atom": 1.1, "centre_eV": -3.7, "lower_mark_eV": -5.2, "upper_mark_eV": -3.2}, "O 2p": {"electrons_per_atom": 5.2, "centre_eV": -2.13, "lower_mark_eV": -4.7, "upper_mark_eV": -0.4}}, "shares_within_0.3_eV_of_the_valence_band_top_percent": {"O 2p": 97, "the rest": 3}, "shares_within_0.3_eV_of_the_conduction_band_bottom_percent": {"O 2p": 3, "B 2p": 1, "the rest": 97}, "shares_of_the_highest_filled_state_percent": {"O 2p": 98, "the rest": 2}, "shares_of_the_lowest_empty_state_percent": {"O 2p": 1, "the rest": 98}}, "ground_state": {"method": "r²SCAN", "program": "our DFT code", "energy_above_hull_meV_per_atom": 0, "magnetic_order": "none"}, "notes_on_the_results": {"notes": ["The highest energy at which Rb 4p holds most of the states is −9.45 eV, and the next band begins 4.10 eV above that.", "The rest of the states lies in shells that aren't named, such as most elements' outer s, or in no orbital, as between the atoms. At the conduction-band bottom it is so large that the named shells are a poor description. Most metals' empty p shells aren't projected on, so their neighbours' counts and shares take in part of that weight."]}, "run_times": {"this_property": ["Our DFT code, r²SCAN single point with density of states (14 atoms, 100 k-points, 968-point k-mesh for the density of states): 54 s on 16 vCPUs (Intel Xeon)."]}}